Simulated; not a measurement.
{"property": "adsorption energy", "adsorbate": "Hf(NMe2)4", "adsorbate_name": "tetrakis(dimethylamido)hafnium", "adsorbate_formula": "C8H24HfN4", "surface": "bare cubic TaN(100), distorted", "series": ["Adsorption of compounds of Hf on bare cubic TaN(100), distorted, changing the ligands", "Adsorption of the compounds M(NMe2)4 on bare cubic TaN(100), distorted, changing the central atom M", "Adsorption of Hf(NMe2)4 on the bare (100) faces of cubic nitrides and carbides, changing the compound"], "definition": "The energy of the slab with one adsorbate, less those of the relaxed clean slab and the free adsorbate, so that a negative one means binding. It has no zero-point, thermal or spin–orbit term.", "method": "Plane-wave PAW DFT, with a dipole correction and Gaussian smearing of 0.2 eV, extrapolated to none. r²SCAN+rVV10 relaxed the slabs at a cutoff of 570 eV with a Γ-centred 3×3 mesh. rev-vdW-DF2 and vdW-DF2 each relaxed the lowest structure and its references again, with no search of its own (so a looser form may be lower in it) and with the slab scaled to its own lattice, at 510 eV (570 for vdW-DF2). The free adsorbate is in a box, at Γ with 0.01 eV of smearing, relaxed from a conformer that the learned potential OrbMol chose. The DFT code's cutoffs are the middle of a smooth edge, and its single points have its search for lower electronic states. The slab's runs have no spin.", "slab": "The slab was cut from the bulk crystal, with 3 atomic layers. The lowest is held at the bulk's places. The best arrangements from annealing with the learned potential PET-MAD-S were at most 0.01 eV lower in DFT. Its cell has 48 Ta and 48 N, and one adsorbate on one side, which is 0.65 per nm².", "search": "The learned potential PET-MAD with D3 and another learned potential proposed poses from 240 starts and 48 further moves. DFT took a few steps in 10 trials, and went on to relax 2. The search was for the whole molecule, and didn't look for its reactions, whose products may lie much lower. Starts were put in contact, so a barrier may lie between the gas and a structure here.", "known_errors": "Against 5 measured energies of small molecules on RuO₂, IrO₂ and TiN, r²SCAN+rVV10 failed our check. It missed them by 0.47 eV on average (41% of their mean), mostly binding too strongly. The other methods' errors in the energies were 31% in rev-vdW-DF2, 17% in vdW-DF2 and 36% in RPBE. None of those adsorbates had Hf. Against the RPA on its own structures, on Cu, Ru, Mo and TiN, r²SCAN+rVV10 bound molecules more strongly by 0.42 eV on average (44%, in 38 cases), and atoms and radicals by 0.45 eV (12%, in 17). rev-vdW-DF2 did so by 21% and 13%. In 70 random cases, two searches that were at least as thorough as this one differed by over 0.05 eV in five (by up to 1.2 eV, or about 50%), and in a sixth only one of them found a minimum with the molecule whole. So a lower structure is missed in a few per cent or more. In 25 cases, 1.3 to 2 times the area moved the energy by 0.02 eV on average (1%), and 0.19 at most. On ten metallic faces two more held layers moved CO's and O's energies by 0.06 eV on average (2%), and by 0.13 at most. ", "notes": ["Real cubic TaN has vacancies. This perfect, thin slab distorts, which lifts one top N in four and lowers the energy by about 0.17 eV for each top Ta. That pattern is this cell's, not a measured one, and an adsorbate can change it.", "The energies here count from a higher, metastable form."], "doubts": ["Some of these results are doubtful; see the notes after them."], "adsorption_energy_eV": {"r²SCAN+rVV10": -4.03, "rev-vdW-DF2": -3.44, "vdW-DF2": -2.48}, "agreement": "The 3 functionals agree on the sign. They span 1.55 eV, or 38% of r²SCAN+rVV10's value.", "log10_of_the_desorption_rate_per_s": {"about": "Only an estimate, which takes the binding energy for the barrier. Its prefactor of 1e16 per second is assumed, and could be off by two or three powers of ten. Each 0.1 eV of error in the energy is about another, and r²SCAN+rVV10 mostly binds too strongly, so the true rate is probably higher, and may lie outside the range. A reaction may come first.", "150 °C": {"r²SCAN+rVV10": -32, "range_over_the_functionals": [-32, -14]}, "300 °C": {"r²SCAN+rVV10": -19, "range_over_the_functionals": [-19, -6]}}, "in_r²SCAN+rVV10": {"geometry": {"about": "A bond here is a distance within 0.4 Å of the sum of two covalent radii, or 0.3 Å with H.", "binding": "Its Hf is bonded to 1 N of the surface; 3 of its N are each bonded to 1 Ta of the surface.", "bonds_to_the_surface": {"adsorbate Hf (which had bonds to 4 N) to surface N (which had bonds to 5 Ta)": {"ang": [2.06], "bond_index_ICOBI": [0.81]}, "adsorbate N (which had bonds to 2 C and 1 Hf) to surface Ta (which had 5 N among its neighbours)": {"ang": [2.3, 2.31, 2.35], "bond_index_ICOBI": [0.46, 0.46, 0.4]}}, "height_of_its_lowest_N_over_the_outermost_N_ang": 1.83, "its_most_changed_bonds_free_and_adsorbed_ang": {"Hf–N": [[2.034, 2.295], [2.035, 2.284], [2.034, 2.124], [2.034, 2.064]], "C–N": [[1.445, 1.472], [1.445, 1.47], [1.445, 1.468], [1.449, 1.471]], "C–H": [[1.096, 1.084], [1.092, 1.085], [1.101, 1.095], [1.092, 1.098]]}, "largest_move_in_the_slab_but_for_H_ang": {"N": 0.41}, "shortest_distance_to_its_periodic_images_ang": 5.04}, "parts_of_the_energy_eV": {"straining_the_slab": 0.91, "straining_the_adsorbate": 2.63, "between_its_periodic_images_without_the_slab": -0.01, "joining_the_two_in_those_shapes": -7.56}, "rVV10's_term_within_the_whole_eV": -1.33, "bader_charges_e": {"net_on_the_adsorbate's_atoms": -0.19, "at_its_closest_bonds_before_and_after": {"adsorbate Hf (which had bonds to 4 N)": [2.4, 2.38], "surface N (which had bonds to 5 Ta)": [-1.67, -1.72], "adsorbate N (which had bonds to 2 C and 1 Hf)": [-1.27, -1.25], "surface Ta (which had 5 N among its neighbours)": [1.82, 1.95]}}, "dipole_of_the_free_adsorbate_debye": 0.01, "work_function_clean_and_covered_eV": [3.35, 2.46], "d_band_centre_of_the_clean_site_from_the_fermi_level_eV": {"Ta": 0.56}, "other_relaxed_structures": [{"binding": "Its Hf is bonded to 1 N of the surface; 3 of its N are each bonded to 1 Ta of the surface.", "closest_bonds": ["adsorbate Hf (which had bonds to 4 N) to surface N (which had bonds to 5 Ta), 2.23 Å", "adsorbate N (which had bonds to 2 C and 1 Hf) to surface Ta (which had 5 N among its neighbours), 2.27 Å"], "energy_from_the_same_zero_eV": -3.88}], "structure": {"about": "In Å, from the slab's nearest atom, with z along the outward normal.", "cell_ang": [[12.409, 0.0, 0.0], [0.0, 12.409, 0.0], [0.0, 0.0, 29.0]], "adsorbate": ["Hf -0.50 0.52 1.93", "C -0.75 -2.46 2.18", "N -1.63 -1.45 1.56", "C -2.95 -1.69 2.15", "H -0.83 -2.42 3.27", "H -1.01 -3.48 1.85", "H 0.30 -2.31 1.90", "H -3.23 -2.75 2.04", "H -3.73 -1.11 1.64", "H -2.98 -1.44 3.22", "C 0.71 -0.76 4.67", "N -0.14 0.14 3.93", "C -0.91 0.97 4.84", "H 0.13 -1.42 5.33", "H 1.30 -1.39 4.01", "H 1.41 -0.21 5.32", "H -1.56 1.66 4.29", "H -0.26 1.58 5.48", "H -1.56 0.37 5.49", "C 2.47 0.61 2.13", "N 1.50 1.56 1.58", "C 1.79 2.85 2.21", "H 2.27 -0.42 1.81", "H 2.46 0.64 3.22", "H 3.50 0.84 1.79", "H 1.23 3.66 1.75", "H 1.56 2.82 3.29", "H 2.86 3.10 2.10", "C -1.66 3.38 1.99", "N -1.95 2.02 1.53", "C -3.32 1.72 1.99", "H -0.65 3.69 1.74", "H -2.37 4.09 1.54", "H -1.79 3.47 3.08", "H -3.63 0.73 1.67", "H -3.39 1.79 3.08", "H -4.02 2.46 1.57"], "nearest_atoms_of_the_slab": ["N 0.00 0.00 0.00", "Ta 1.34 1.61 -0.72", "Ta -1.58 -1.36 -0.74", "Ta -1.60 1.67 -0.77", "N -0.06 3.30 -0.59", "N -3.27 0.14 -0.71", "N -0.06 -2.99 -0.61", "N -3.22 3.26 -0.84", "N 3.00 0.13 -0.74", "Ta -1.56 4.89 -0.91", "Ta -4.92 1.59 -0.89", "Ta -4.92 -1.31 -0.88", "N -3.21 -2.96 -0.81", "N 3.00 3.24 -0.80", "Ta 1.32 4.93 -0.88", "Ta 1.35 -1.34 -0.91", "Ta -1.55 -4.61 -0.89", "Ta 4.66 1.62 -0.90", "N -6.29 3.25 -0.55", "N -3.24 6.35 -0.69", "N 6.06 0.14 -0.16", "N -0.12 6.35 -0.14", "Ta -4.90 4.90 -0.88", "Ta 4.66 -1.34 -0.90", "N 3.01 -2.96 -0.80", "Ta 1.31 -4.62 -0.88", "Ta -4.89 -4.60 -0.87", "N -6.29 -2.96 -0.54"]}}, "as_the_other_functionals_relaxed_it": {"rev-vdW-DF2": {"lattice_longer_by_percent": 0.4, "bond_from_its_Hf_to_N_ang": 2.1}, "vdW-DF2": {"lattice_longer_by_percent": 2.9, "bond_from_its_Hf_to_N_ang": 2.09}}, "orbital_levels_from_the_vacuum_eV": {"about": "An empty level within 1.2 eV of the vacuum is left out.", "r²SCAN+rVV10": {"free_adsorbate": {"highest_filled": -4.74}}}, "notes_on_the_results": {"doubts": ["In vdW-DF2 an atom of the slab far from the adsorbate moved by 0.5 Å, so that value may depend on the size of the cell, and compare two forms of the slab."]}, "runs_below": "They are those on the slab with its adsorbate, and any that ran out of memory. The references' had like inputs, and are left out with their warnings. The first steps were stopped after six on purpose, which the DFT code can call a failure.", "run_times": ["run in the DFT code that needed more memory, 5 runs: 73 to 295 s each on 8 vCPUs (AMD EPYC).", "relaxations with a learned potential, and not DFT (133 atoms): 32 s on one shared H100.", "search for poses with the learned potential PET-MAD-S 1.6.0 and D3 (133 atoms): 1,218 s on 16 vCPUs (Intel Xeon).", "r²SCAN+rVV10 first steps from several poses in the DFT code, 3 runs (133 atoms): 1,588 to 3,151 s each on 16 vCPUs (AMD EPYC).", "r²SCAN+rVV10 relaxation, 2 runs (133 atoms): 1,373 to 1,649 s each on 16 vCPUs (AMD EPYC).", "run in the DFT code that needed more memory, 2 runs: 624 to 773 s each on 16 vCPUs (AMD EPYC).", "r²SCAN+rVV10 single point (133 atoms): 780 s on 32 vCPUs (Intel Xeon).", "r²SCAN+rVV10 single point (133 atoms): 797 s on 16 vCPUs (AMD EPYC).", "rev-vdW-DF2 relaxation (133 atoms): 1,996 s on 16 vCPUs (AMD EPYC).", "rev-vdW-DF2 single point (133 atoms): 233 s on 16 vCPUs (AMD EPYC).", "vdW-DF2 relaxation (133 atoms): 900 s on 16 vCPUs (AMD EPYC).", "vdW-DF2 single point (133 atoms): 283 s on 16 vCPUs (AMD EPYC)."]}